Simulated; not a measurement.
{"formula": "Ti2VSi2", "space_group": "P4/mbm", "property": "plasma frequency and Fermi velocity", "method": {"name": "r²SCAN", "program": "The DFT code and BoltzTraP2 26.3.1", "known_error": "In our tests on 28 metals, its plasma frequencies missed the measured ones by 13% in the median and were mostly too high, most of all in the magnets Fe and FeSn, at 1.7 and 2.6 times the measured."}, "notes": ["BoltzTraP2 interpolated the bands from 330 irreducible k-points. The sums over the Fermi surface are at 300 K, without spin–orbit coupling, averaged over magnetic domains. The plasma frequency is Drude's, unscreened. All electrons are taken to have one mean free path λ, which isn't calculated. Correlations that make electrons heavier are left out.", "These are the figures of the magnetic order that is given, and can change much with that order."], "caution": "The crystal's structure or ground state is in some doubt; see the notes after the results.", "structure": {"cell": {"a": 6.452, "c": 3.476}, "sites": [["Ti", "4g", 0.1721, 0.6721, 0], ["V", "2b", 0, 0, 0.5], ["Si", "4h", 0.3706, 0.8706, 0.5]], "relaxed_in": "r²SCAN", "starting_structure": "a calculated one from the Alexandria database"}, "values": {"plasma_frequency_eV": 2.48, "rms_fermi_velocity_1e5_m_per_s": 2.96, "resistivity_times_mean_free_path_1e-16_ohm_m2": 24.9, "lowest_plasma_frequency_eV": 2.46, "highest_plasma_frequency_eV": 2.52, "resistivity_times_mean_free_path_along_best_axis_1e-16_ohm_m2": 23.6, "resistivity_times_mean_free_path_along_worst_axis_1e-16_ohm_m2": 25.6}, "ground_state": {"method": "r²SCAN", "program": "dft", "energy_above_hull_meV_per_atom": 56, "magnetic_order": "antiferromagnetic", "kind_of_order_is_decided_in_this_method": false}, "notes_on_the_results": {"notes": ["The plasma frequency is 2.46 eV in the ab plane and 2.52 along c, with a root mean square of 2.48. On their own k-mesh, these sums have 0.39 states per eV and atom at the Fermi level.", "The resistivity times λ is 25.6 × 10⁻¹⁶ Ω m² in the ab plane and 23.6 along c, with a harmonic mean of 24.9.", "The remaining notes are on the crystal's structure and ground state.", "The magnetic order is undecided, since the lowest states are too close to rank with confidence. Only some starts reach its moments, and DFT often gives such a metal moments that the real one lacks, so this one's may not be real."]}, "run_times": {"this_property": ["r²SCAN single point with band energies, 5 runs (20 atoms, 320 k-points, spin-polarised): from 63 s (bands at 56 k-points) to 2.6 min (bands at 320 k-points) on 16 vCPUs (AMD EPYC), summing to 9.3 min.", "BoltzTraP2, band interpolation and Boltzmann transport, 3 runs (20 atoms): from 5 s (24 bands, 56 irreducible k-points) to 9 s (26 bands, 330 irreducible k-points) on 4 vCPUs (AMD EPYC), summing to 19 s.", "Together these used 2.5 vCPU-hours."]}}